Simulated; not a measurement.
{"formula": "Ti3PbC2", "space_group": "P6_3/mmc", "property": "relaxed structure and formation energy", "method": {"name": "r²SCAN", "program": "dft", "known_error": "On alloys and other crystals with few anions or none in our tests, it missed measured formation enthalpies by 0.05 eV per atom and volumes by 1.5% on average. Its competing phases and elements may have used any of our builds. Put on one zero, their energies agreed within 0.13 meV per atom in nine of ten, but about one magnetic run in fifty ended in another state."}, "notes": ["A learned potential took the relaxation's first steps, and DFT finished it. No distortion of lower symmetry was looked for, except any that an order of spins or orbitals brings, so the crystal may be unstable against one.", "The values with spin–orbit coupling rest on a further run, with no atom moved. All the others leave it out.", "The hull is built from a list of measured and predicted phases of these elements, in the same method. Most of those were relaxed by a learned potential and then loosely by DFT, which in a few left the potential's cell as it was.", "In our tests the cohesive energies of 22 transition metals missed by 0.4 eV per atom on average, and a compound carries its elements' errors in proportion.", "Without spin–orbit coupling, which lowers free atoms of Tl, Pb, Bi and Po, the cohesive energy is too high.", "The states at the Fermi level are averaged over about 0.1 eV.", "A label such as Ti1 counts that element's sites, in the structure's order.", "The formation energy is relative to ω-Ti (lower in r²SCAN than its usual form), fcc Pb and graphite.", "Our list of phases has no other structure of this formula, so none was compared."], "structure": {"cell": {"a": 3.172, "c": 18.854}, "sites": [["Ti", "2a", 0, 0, 0], ["Ti", "4f", "1/3", "2/3", 0.1216], ["Pb", "2b", 0, 0, 0.25], ["C", "4f", "1/3", "2/3", 0.5678]], "relaxed_in": "r²SCAN", "before_relaxation": {"source": "a calculated one, made by putting other elements into a structure from the Materials Project or the Crystallography Open Database and relaxing it with the learned potential PET-OMat", "space_group": "P6_3/mmc", "cell": {"a": 3.185, "c": 18.948}, "sites": [["Ti", "2a", 0, 0, 0], ["Ti", "4f", "1/3", "2/3", 0.121], ["Pb", "2b", 0, 0, 0.25], ["C", "4f", "1/3", "2/3", 0.5677]]}}, "values": {"formation_energy_eV_per_atom": -0.809, "energy_above_hull_meV_per_atom": 0, "cohesive_energy_eV_per_atom": 6.16, "band_gap_eV": 0.0, "states_at_fermi_level_per_eV_per_atom": 0.34, "unenhanced_sommerfeld_coefficient_mJ_per_K2_per_mol_of_atoms": 0.81, "density_g_per_cm3": 7.58, "volume_Å3_per_atom": 13.69, "magnetic_order": "none", "formation_energy_with_spin_orbit_eV_per_atom": -0.813, "band_gap_with_spin_orbit_eV": 0.0, "states_at_fermi_level_with_spin_orbit_per_eV_per_atom": 0.35, "dimensions_of_bonding": 3, "is_polar": false, "nearest_neighbours_Å": {"Ti–C": 2.09, "Ti–Pb": 3.04}, "neighbours": {"Ti1": "6 C at 2.23 Å and 12 Ti (6 at 2.93 and 6 at 3.17 Å) [TiC₆ octahedron]", "Ti2": "3 C at 2.09 Å, 9 Ti (3 at 2.93 and 6 at 3.17 Å) and 3 Pb at 3.04 Å", "Pb": "6 Ti at 3.04 Å and 6 Pb at 3.17 Å [anticuboctahedron]", "C": "6 Ti (3 at 2.09 and 3 at 2.23 Å) [CTi₆ octahedron, angles 85 to 99°]"}, "lowest_mixture_of_other_formulas": [{"formula": "Ti2PbC", "space_group": "P6_3/mmc", "share_of_atoms": 0.5, "formation_energy_eV_per_atom": -0.681, "structure_is_from": "the Materials Project"}, {"formula": "Ti6C5", "space_group": "C2/m", "share_of_atoms": 0.458, "formation_energy_eV_per_atom": -0.984, "structure_is_from": "Alexandria"}, {"formula": "Pb", "share_of_atoms": 0.042}], "energy_above_that_mixture_meV_per_atom": -17}, "notes_on_the_results": {"notes": ["Through its 6 C, Ti1 shares edges with 12 Ti, and corners with 6 Ti (Ti–C–Ti 174°). Through its 3 C, Ti2 shares edges with 3 Ti, and corners with 9 Ti (Ti–C–Ti 99 to 174°). That count leaves out Pb.", "The relaxed crystal is itself among the listed phases, one built by analogy with a form of Ti₃SnC₂.", "No lower state came from starting with parallel spins."]}, "run_times": {"relaxation_and_ground_state": ["The learned potential PET-MAD, first guess at the structure, which DFT may not use (12 atoms): 11 s on 4 vCPUs (AMD EPYC).", "r²SCAN single point, 5 runs (12 atoms): from 5 s (242 k-points, light settings) to 17 s (242 k-points, spin-polarised, light settings) on 4 vCPUs (Intel Xeon), summing to 64 s.", "r²SCAN relaxation (12 atoms, 288 k-points, 6 steps): 15 s on 4 vCPUs (AMD EPYC 9R45).", "r²SCAN single point with band energies (12 atoms, 432 k-points, bands at 153 k-points): 32 s on 4 vCPUs (Intel Xeon 6975P-C).", "r²SCAN single point with density of states (12 atoms, 162 k-points, 1,296-point k-mesh for the density of states): 15 s on 4 vCPUs (Intel Xeon 6975P-C).", "r²SCAN+SOC single point with density of states (12 atoms, 162 k-points, 1,296-point k-mesh for the density of states): 57 s on 4 vCPUs (Intel Xeon 6975P-C).", "Together these used 13 vCPU-minutes."]}}